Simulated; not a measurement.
{"title": "Cl₂ breaking the Ge–Ge chain bond of (*Ge)(*GeF)₂GeF, on Ge(110), with one F on each top Ge atom", "sort": "cleavage of a chain bond", "process": "chemical etching, by neutral molecules or atoms in a vacuum, with no ions, light or solvent", "equation": "(*Ge)(*GeF)₂GeF + Cl₂(g) → (*Ge)(*GeF)GeClF + *GeClF", "notation": "A star marks an atom that is bound to the rest of the solid, a dot a dangling bond, and (g) one molecule or atom in the gas.", "surface": "Ge(110), with one F on each top Ge atom. It was made from the H-ended face, with F in place of each H.", "molecules": ["Cl₂, chlorine"], "series": [{"series": "A molecule breaks one of a surface atom's bonds (the proton's relay: none; the surface: Ge(110), with one F on each top Ge atom; the site: 1; the bond: to *GeF (a chain bond); the atom's end groups: F; the atom's bonds to the solid: 3)", "what_changes": "the etchant", "here": "Cl₂"}, {"series": "A molecule breaks one of a surface atom's bonds (the etchant: Cl₂; the proton's relay: none; the atom's end groups: F; the atom's bonds to the solid: 3; the kind of bond: one to the solid)", "what_changes": "the surface and its site", "here": "Ge(110), with one F on each top Ge atom; site 1; (*Ge)(*GeF)₂GeF; bond to *GeF (a chain bond)"}, {"series": "A molecule breaks one of a surface atom's bonds (the etchant: Cl₂; the proton's relay: none; the surface: Ge(110), with one F on each top Ge atom; the site: 1; the atom's end groups at first: F; the kind of bond: one to the solid; the earlier steps' gas: F₂)", "what_changes": "the number of earlier steps on that atom", "here": "0, (*Ge)(*GeF)₂GeF, bond to *GeF (a chain bond)"}], "method": {"slab": "The slab was cut from the bulk crystal, with 5 atomic layers and an H-capped back. The lowest layer and its H are held. For this record DFT relaxed all but the 24 held atoms of the slab's 84 (Ge₆₀H₁₂F₁₂), in a periodic cell of 12.00 by 11.31 Å at 90° (1.36 nm²) that is 27.5 Å high.", "dft": "Plane-wave PAW DFT, with a cutoff of 570 eV (around which the plane waves fade out), a 2×2 mesh of k-points shifted from Γ by 0.5 and 0.5 of a step, Gaussian smearing of 0.01 eV and a dipole correction. Each gas is one molecule in a box, at the same cutoff. Structures were converged on r²SCAN+rVV10's own forces, to 0.03 eV/Å unless a doubt says otherwise, by our optimiser, in which a learned potential only chooses the next point. Each energy is then a single point with a search for lower electronic states, magnetic ones included. The values in HSE06-D3(BJ), rev-vdW-DF2 and RPBE are such single points on r²SCAN+rVV10's structures, and not those methods' own minima or saddles. RPBE has no dispersion term, so can put a state that dispersion binds, as it does a large adsorbed molecule, far too high.", "search": "Paths were searched with the potential PET-MAD (PET-MAD-S 1.6, learned from r²SCAN without spin), with D3(BJ) added. From 2 choices of reacting atoms it relaxed 80 poses with the bonds half made, tried to climb from 3 of them to saddles, and drove the bonds from 26 other starts, and found 0 paths. 2 of the lowest paths were then tried in DFT. The record gives one that runs downhill from the gas if there is one, and otherwise the lowest, preferring those without side reactions. Each saddle has a negative curvature in DFT, and was followed down on both sides. A lower path, or another reaction altogether, may exist. Any barrier between the gas and the path's start wasn't searched for in DFT. Beside those counts, a second search from 23 new starts, with another learned potential, offered DFT two further paths. The path that is given came from it. Paths that begin after some other reaction were refused. That was so for 26 of the first search's tries, so another reaction may come first. The lowest product was also sought by a second search, from new starts. Products with no other broken bond were also sought from every side of the bond. A further try sought open lines along which to lead the etchant to the bond, but none looked promising in PET-MAD, so DFT followed none.", "clusters": "A value “on a cluster” is the slab's in HSE06-D3(BJ), plus the named method's less HSE06-D3(BJ)'s on H12Cl2F2Ge6, which is cut from each structure around the reacting atoms, with H on its 12 cut bonds. A gas is its own cluster. Those runs are the DFT code's, all-electron and scalar-relativistic, with the functionals in x2c-TZVPPall with added diffuse functions, and with no counterpoise correction. Whatever the cluster leaves out, such as most of a molecule's binding by dispersion, stays the hybrid's. As a test of the cut, the change from r²SCAN+rVV10 to HSE06-D3(BJ) in the reaction energy differs by 0.16 eV between cluster and slab, or 9% of that value. The lowest product has a cluster of its own, around its reacting atoms and any other changed bonds, which is cut from the surface before the step too. No test of that cut is given.", "zero_point_terms": "They are harmonic, from the vibrations of 10 atoms at and around the reacting bonds, with all the others held.", "warnings": "The optimiser's points go through the program's interface for dynamics, which can warn of a trajectory's energy whenever the search jumps to an unrelated structure. A real change of electronic state at a given structure shows against its single point, and is then listed as a doubt."}, "known_errors": ["Where 17 saddles from the same search were set against experiments, mostly for small molecules on silicon and metals, r²SCAN+rVV10's energy from the gas was off by 0.38 eV on average (70% of their mean size), and too low in 16. Against seven measured activation energies of eliminations from silanes, halodisilanes and germanes in the gas, r²SCAN+rVV10 with zero-point terms was off by 0.18 eV on average (8%), and missed our mark on the changes between like reactions (0.28 eV off, or about 100% of their mean size). On those molecules ωB97M-V (7%) and CCSD(T) (5%) met our marks. The highest step of one atom's removal didn't predict the measured activation energies of eight whole etches of Si and SiO₂, and missed our mark. Three of those, all by halogens or their atoms, had a stage for which no path to a stable product was found, and the other five were off by 0.8 eV on average (about 80%).", "In a random 44 steps with a whole barrier, a harder search from another seed moved that by a mean 0.04 eV (3%), and lowered no highest saddle by over 0.05 eV, but in two it found only a barrier 0.3 or 0.5 eV (5 or 48%) higher. Of eight with a partial or stray path, it lowered one by 1.05 eV (75% of those barriers' mean). Of 11 with no barrier, it gave a saddle in one. ", "Energies are electronic ones, extrapolated to no smearing, with no zero-point, thermal or entropy terms and no spin–orbit coupling. They hold for this slab and coverage, and the slab's size wasn't varied for this case."], "doubts": ["In this step both of the molecule's halves form new bonds. A step in which one atom is taken and the rest escapes as a radical wasn't searched, and may be easier.", "Some of these results are doubtful; see the notes after them."], "reacting_bonds": {"mechanism_searched": "The reacting Ge atom gains Cl, and the Ge atom from which it parts gains Cl.", "site_and_mechanism": "directly", "bonds_to_form": ["Ge49–Cl85", "Ge57–Cl86"], "bonds_to_break": ["Cl85–Cl86", "Ge49–Ge57"]}, "outcome": "One saddle was found on the path.", "values": [{"quantity": "barrier", "definition": "The energy of the saddle less that of the path's start.", "eV": null, "withheld_because": ["The single point of the saddle, whose energy is the one used, lies 0.31 eV below the run that made its structure, so the two are probably in different electronic states."]}, {"quantity": "saddle's energy from the gas", "definition": "The energy of the saddle less that of the reactants apart. It's negative where the saddle lies below the gas's level.", "eV": null, "withheld_because": ["The single point of the saddle, whose energy is the one used, lies 0.31 eV below the run that made its structure, so the two are probably in different electronic states."]}, {"quantity": "reverse barrier", "definition": "The energy of the saddle less that of the path's end.", "eV": null, "withheld_because": ["The single point of the saddle, whose energy is the one used, lies 0.31 eV below the run that made its structure, so the two are probably in different electronic states."]}, {"quantity": "largest rise", "definition": "Each method's own largest rise from one state to a later one, between the reactants and the products, among the states that it calculated. In r²SCAN+rVV10 it's from the path's start to the saddle.", "eV": null, "withheld_because": ["The single point of the saddle, whose energy is the one used, lies 0.31 eV below the run that made its structure, so the two are probably in different electronic states."]}, {"quantity": "adsorption energy", "definition": "The energy of the path's start less that of the reactants apart. It's negative where the gas binds, before it reacts. Only places near the reacting sites were searched.", "eV": {"r²SCAN+rVV10": -0.36, "HSE06-D3(BJ)": -0.28, "rev-vdW-DF2": -0.26, "RPBE": 0.25, "ωB97M-V on a cluster": -0.32}, "agreement": "The slab's 3 methods with dispersion agree on the sign, and span 0.10 eV, or 28% of r²SCAN+rVV10's value. RPBE, without dispersion, has the opposite sign to r²SCAN+rVV10.", "zero_point_term_to_add_eV": {"r²SCAN+rVV10": 0.02}}, {"quantity": "reaction energy", "definition": "The energy of the path's end less that of the reactants apart. It's negative where the step releases energy. The product is the minimum in which this path ends, and may not be the lowest.", "eV": {"r²SCAN+rVV10": -1.87, "HSE06-D3(BJ)": -1.55, "rev-vdW-DF2": -1.43, "RPBE": -0.27, "ωB97M-V on a cluster": -1.68}, "agreement": "The slab's 3 methods with dispersion agree on the sign, and span 0.44 eV, or 24% of r²SCAN+rVV10's value. RPBE, without dispersion, has the same sign as r²SCAN+rVV10.", "zero_point_term_to_add_eV": {"r²SCAN+rVV10": 0.05}}, {"quantity": "reaction energy to the lowest product found", "definition": "The same equation's energy, to the lowest product of a separate search over sites and conformers, which a learned potential proposed and DFT relaxed. No path to that product was calculated. This case's series take this value. Its route or site: directly. In it Ge49 is bonded to F73, Cl85, Ge55 and Ge45; Ge57 is bonded to F81, Cl86, F73, Ge51 and Ge40; Cl85 is bonded to Ge49; Cl86 is bonded to Ge57. The lowest product also has Ge57–F73 formed, which its energy includes.", "eV": {"r²SCAN+rVV10": -2.13, "HSE06-D3(BJ)": -1.91, "rev-vdW-DF2": -1.68, "RPBE": -0.55, "ωB97M-V on a cluster": -2.09}, "agreement": "The slab's 3 methods with dispersion agree on the sign, and span 0.45 eV, or 21% of r²SCAN+rVV10's value. RPBE, without dispersion, has the same sign as r²SCAN+rVV10."}], "notes": ["No rate is given, since the barrier or the vibrations that were calculated don't support one.", "HSE06-D3(BJ)'s values, and those on a cluster that build on them, are less sure, since the program warned of the saddle (uneven filling).", "ωB97M-V on a cluster gave no energy for the saddle. A closed shell or a doublet on the cluster can't stand for the slab's spin."], "states": {"about": "All of these are r²SCAN+rVV10's, unless a key names another method. An atom's number is its place in the cell, and a bonded neighbour is any atom within about 1.3 times the sum of the covalent radii, which at a saddle can be a mere contact. Energies count from the surface before the step, with any arriving gas far away. An imaginary wavenumber is from DFT's curvature along a direction that the optimiser's model gave, so its size is a lower limit. Bader's charges are left out where their basins were doubtful, and on a slab with covalent bonds between like atoms, where their signs can mislead. Löwdin's are on another scale, and are too positive by the electrons that their orbitals miss, as their mean shows. Atoms' moments are Hirshfeld's. A slab's gap and edges are those of the whole thin slab at its k-points, surface states and underside included, so they aren't the material's own. Those points omit Γ, so they can overstate even the slab's gap, and serve only to compare states. Where a molecule has no bound empty level, its LUMO is a state of its box. The dipole is the whole cell's, and is positive where its positive end is on top.", "in_order": [{"state": "the surface before the step", "is": "a minimum", "lengths_Å": {"Ge49–Ge57": 2.43}, "bonded_neighbours_Å": {"Ge49": "F73 1.73, Ge57 2.43, Ge55 2.43, Ge45 2.45", "Ge57": "F81 1.73, Ge51 2.43, Ge49 2.43, Ge40 2.45"}, "loewdin_charges_e": {"Ge49": 0.57, "Ge57": 0.58, "mean of all atoms": 0.03}, "gap_eV": {"r²SCAN+rVV10": 2.06, "HSE06-D3(BJ)": 2.45}, "band_edges_from_the_vacuum_eV": {"r²SCAN+rVV10": {"highest_filled": -7.53, "lowest_empty": -5.47}, "HSE06-D3(BJ)": {"highest_filled": -7.82, "lowest_empty": -5.37}}, "dipole_e_Å": -1.92}, {"state": "the arriving gas", "is": "a molecule of Cl₂", "lengths_Å": {"Cl85–Cl86": 1.99}, "bonded_neighbours_Å": {"Cl85": "Cl86 1.99", "Cl86": "Cl85 1.99"}, "loewdin_charges_e": {"Cl85": 0.05, "Cl86": 0.05, "mean of all atoms": 0.05}, "homo_lumo_gap_eV": {"r²SCAN+rVV10": 3.47, "HSE06-D3(BJ)": 4.75}}, {"state": "the path's start", "is": "a minimum", "energy_eV": -0.36, "lengths_Å": {"Ge49–Cl85": 3.84, "Ge57–Cl86": 3.7, "Cl85–Cl86": 1.99, "Ge49–Ge57": 2.43}, "bonded_neighbours_Å": {"Ge49": "F73 1.74, Ge55 2.43, Ge57 2.43, Ge45 2.46", "Ge57": "F81 1.74, Ge49 2.43, Ge51 2.44, Ge40 2.46", "Cl85": "Cl86 1.99", "Cl86": "Cl85 1.99"}, "loewdin_charges_e": {"Ge49": 0.56, "Ge57": 0.56, "Cl85": 0.09, "Cl86": 0.08, "mean of all atoms": 0.03}, "gap_eV": {"r²SCAN+rVV10": 2.06, "HSE06-D3(BJ)": 2.45}, "dipole_e_Å": -1.75}, {"state": "the saddle", "is": "a saddle", "lengths_Å": {"Ge49–Cl85": 2.4, "Ge57–Cl86": 2.58, "Cl85–Cl86": 2.36, "Ge49–Ge57": 2.65}, "angles_deg": {"Cl86–Cl85–Ge49": 95, "Ge57–Ge49–Cl85": 86, "Cl85–Cl86–Ge57": 88, "Ge49–Ge57–Cl86": 84}, "imaginary_wavenumber_per_cm": 251, "bonded_neighbours_Å": {"Ge49": "F73 1.82, Cl85 2.40, Ge55 2.45, Ge45 2.52, Ge57 2.65", "Ge57": "F81 1.78, Ge51 2.46, Ge40 2.52, Ge49 2.65, Cl86 2.58", "Cl85": "Cl86 2.36, Ge49 2.40", "Cl86": "Cl85 2.36, Ge57 2.58"}, "loewdin_charges_e": {"Ge49": 0.57, "Ge57": 0.57, "Cl85": 0.01, "Cl86": -0.06, "mean of all atoms": 0.03}, "moments_muB": {"cell": 2.0, "Cl86": 0.57, "Cl85": 0.49, "Ge57": 0.12}, "gap_eV": {"r²SCAN+rVV10": 0.1, "HSE06-D3(BJ)": 0.0}, "dipole_e_Å": -1.89}, {"state": "the path's end", "is": "a minimum", "energy_eV": -1.87, "lengths_Å": {"Ge49–Cl85": 2.12, "Ge57–Cl86": 2.12, "Cl85–Cl86": 3.3, "Ge49–Ge57": 3.59}, "bonded_neighbours_Å": {"Ge49": "F73 1.77, Cl85 2.12, Ge55 2.45, Ge45 2.46", "Ge57": "F81 1.77, Cl86 2.12, Ge51 2.45, Ge40 2.46", "Cl85": "Ge49 2.12", "Cl86": "Ge57 2.12"}, "loewdin_charges_e": {"Ge49": 0.7, "Ge57": 0.7, "Cl85": -0.12, "Cl86": -0.12, "mean of all atoms": 0.03}, "gap_eV": {"r²SCAN+rVV10": 1.89, "HSE06-D3(BJ)": 2.29}, "dipole_e_Å": -1.88}]}, "structures": {"about": "Positions in Å of the reacting groups and the atoms that hold them, with the vacuum along +z. The minima and saddles are r²SCAN+rVV10's. The slab is periodic in its plane, so two bonded atoms may be printed a cell apart.", "the path's start": "Ge40 8.01 4.21 13.21; Ge45 6.00 0.00 13.23; Ge49 5.99 1.43 15.22; Ge51 10.01 1.43 15.22; Ge55 4.00 2.82 15.21; Ge57 7.99 2.80 15.22; F73 5.95 0.37 16.60; F81 7.92 4.05 16.43; Cl85 8.14 1.59 18.40; Cl86 9.84 2.62 18.43", "the saddle": "Ge40 7.95 4.15 13.23; Ge45 6.07 0.06 13.26; Ge49 5.85 1.34 15.43; Ge51 9.94 1.41 15.21; Ge55 3.99 2.92 15.22; Ge57 7.99 2.90 15.42; F73 4.68 0.00 15.83; F81 8.65 4.44 16.02; Cl85 6.45 0.81 17.69; Cl86 7.83 2.71 17.98", "the path's end": "Ge40 7.98 4.28 13.17; Ge45 6.01 -0.04 13.16; Ge49 5.56 1.05 15.32; Ge51 10.03 1.32 15.25; Ge55 3.97 2.92 15.25; Ge57 8.44 3.19 15.32; F73 4.23 -0.05 15.72; F81 9.76 4.30 15.72; Cl85 6.92 0.46 16.84; Cl86 7.09 3.75 16.86"}, "notes_on_the_results": {"doubts": ["Another proposed path, which might be lower, came to nothing in DFT. The path has a hump, at which no saddle was found.", "The total spin changes between the path's start and the saddle. The crossing between the spin states wasn't calculated, and may lie higher or slow the step.", "The total spin changes between the saddle and the path's end. The crossing between the spin states wasn't calculated, and may lie higher or slow the step."]}, "run_times": ["r²SCAN+rVV10 relaxation, with the learned potential PET-MAD choosing the steps, 7 runs (84 to 86 atoms): 72 to 481 s each on 16 vCPUs (AMD EPYC, AMD EPYC 9755, Intel Xeon, Intel Xeon 6975P-C).", "r²SCAN+rVV10 single point, with a search for lower electronic states, 10 runs (84 to 86 atoms): 142 to 1,094 s each on 16 vCPUs (AMD EPYC, AMD EPYC 9755, Intel Xeon, Intel Xeon 6975P-C, Intel Xeon Platinum 8488C).", "search for the step's paths with the learned potential PET-MAD and D3(BJ) (86 atoms): 1,733 s on 16 vCPUs (AMD EPYC).", "starts for a second search with the learned potential PET-MAD and D3(BJ) (86 atoms): 142 s on 8 vCPUs (Intel Xeon).", "searches for saddles and their ends with a learned potential, and not DFT (86 atoms): 123 s on one shared H100.", "single points on a second search's paths with the learned potential PET-MAD and D3(BJ) (86 atoms): 52 s on 4 vCPUs (Intel Xeon).", "r²SCAN+rVV10 relaxation of a molecule in the DFT code, with the learned potential PET-MAD choosing the steps (2 atoms): 18 s on 8 vCPUs (AMD EPYC).", "r²SCAN+rVV10 single point of a molecule in the DFT code, with a search for lower electronic states (2 atoms): 18 s on 8 vCPUs (AMD EPYC).", "r²SCAN+rVV10 search for saddles and their ends in the DFT code, with the learned potential PET-MAD choosing the steps, 2 runs (86 atoms): 13,363 to 17,883 s each on 16 vCPUs (AMD EPYC, Intel Xeon).", "search for the lowest product with the learned potential PET-MAD and D3(BJ) (86 atoms): 358 s on 16 vCPUs (AMD EPYC).", "first guesses at the step's saddles with the learned potential PET-MAD and D3(BJ) (86 atoms): 156 s on 16 vCPUs (Intel Xeon).", "relaxations with a learned potential, and not DFT (86 atoms): 51 s on one shared H100.", "checks of the proposed structures with the learned potential PET-MAD and D3(BJ) (86 atoms): 15 s on 8 vCPUs (AMD EPYC).", "rev-vdW-DF2 single point, with a search for lower electronic states, 2 runs (84 to 86 atoms): 103 to 114 s each on 16 vCPUs (AMD EPYC, Intel Xeon).", "RPBE single point, with a search for lower electronic states, 2 runs (84 to 86 atoms): 110 to 155 s each on 16 vCPUs (Intel Xeon).", "HSE06-D3(BJ) single point, with a search for lower electronic states, 2 runs (84 to 86 atoms): 29 to 30 s each on one H100.", "ωB97M-V single point, with a search for lower electronic states (86 atoms): 83 s on one H100.", "rev-vdW-DF2 single point of a molecule in the DFT code, with a search for lower electronic states (2 atoms): 14 s on 8 vCPUs (AMD EPYC).", "RPBE single point of a molecule in the DFT code, with a search for lower electronic states (2 atoms): 6 s on 8 vCPUs (AMD EPYC).", "HSE06-D3(BJ) single point of a molecule in the DFT code, with a search for lower electronic states (2 atoms): 15 s on 8 vCPUs (AMD EPYC).", "rev-vdW-DF2 single points on 3 structures in the DFT code, with a search for lower electronic states (86 atoms): 1,329 s on 16 vCPUs (Intel Xeon Platinum 8488C).", "RPBE single points on 3 structures in the DFT code, with a search for lower electronic states (86 atoms): 721 s on 16 vCPUs (Intel Xeon 6975P-C).", "HSE06-D3(BJ) single points on 3 structures in the DFT code, with a search for lower electronic states (86 atoms): 90 s on one H100.", "r²SCAN+rVV10 force constants by finite differences in the DFT code, 4 runs (84 to 86 atoms): 1,109 to 3,088 s each on 16 vCPUs (AMD EPYC, Intel Xeon).", "r²SCAN+rVV10 force constants by finite differences in the DFT code (2 atoms): 26 s on 8 vCPUs (AMD EPYC).", "search for open lines to the bond with the learned potential PET-MAD and D3(BJ) (86 atoms): 303 s on 16 vCPUs (Intel Xeon).", "search for an intact product with the learned potential PET-MAD and D3(BJ) (86 atoms): 255 s on 16 vCPUs (Intel Xeon).", "single points of a molecule or a capped cluster in HSE06-D3(BJ), ωB97M-V, r²SCAN+rVV10, in a triple-zeta basis, in the DFT code, 5 runs (2 to 22 atoms): 4 to 44 s each on 8 vCPUs (AMD EPYC, AMD EPYC 9755)."]}